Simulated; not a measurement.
{"material": "amorphous Al₀.₉Y₀.₁O₁.₅ on GaN", "family": "amorphous insulators on GaN and silicon carbide", "design": {"channel": "GaN", "host": "Al", "guest": "Y", "share": 0.1, "nitrogen": 0}, "what": "one periodic stack of amorphous Al₀.₉Y₀.₁O₁.₅ and GaN(0001), with two interfaces", "formula": "Al45Ga120Y5H18N120O84", "method": "Quenched from the melt with the learned potential PET-MAD, and partly relaxed in r²SCAN with the channel's inner planes held. The barriers use this stack's line-up, HSE06 edges for the channel, and dielectric-dependent PBE0 edges for the vibrating glass. The channel is two mirrored halves, whose backs are capped with hydrogen and face each other across a gap.", "check_against_measurements": {"summary": "Barriers for holes were compared with 18 photoemission values from three groups, mostly of simple oxides on GaN. A change of insulator within one group's values was 0.63 eV off, against 1.03 eV for predicting no change, but among the metal oxides alone it was hardly better than predicting no change. Barriers for electrons failed the same check (1.6 eV off, no better than no change), and oxynitrides, the interface's own dipole and the other properties are unchecked.", "properties": {"barrier for holes": {"bar": "missed, with an error in a change of 0.63 eV, where 0.5 was allowed and predicting no change gives 1.03", "least_change_taken_as_resolved": "0.65 eV"}}, "failed": {"barrier for electrons": "an error in a change of 1.63 eV, against a bar of 0.50 and 1.60 for predicting no change"}}, "known_limit": "Against 12 measured cases on GaN and SiC, ten of this method's conduction edges were within about 0.8 eV, as often high as low. MgO's was about 3 eV too low, and that of an oxide of Al and Ti 1.5 eV too high. So a change in the barrier for electrons between insulators was no better than predicting none.", "caveats": ["By our own rule, a cell is partly crystallised if its cations' strongest Bragg peak is over half a perfect crystal's. Glassy ones have 0.15 to 0.4 of it, and some lie between.", "The hybrid's gaps of these glasses can miss those of real films by about 2 eV either way. Silica's is 9.9 eV against a measured 8.9 (Afanas'ev and Stesmans, 2000), and MgO's barriers on GaN are 2.3 eV for holes and 0.1 for electrons, against a measured 1.2 and 2.8 (Supardan and colleagues, 2019)."], "against_photoemission": "This very pair wasn't compared. In the check's Al₂O₃ on GaN, the insulator's conduction edge over the channel's valence edge is 0.13 eV above the median of 3 series of measurements (whose values span 0.8 eV), and the barrier for holes is within 0.1 eV of the median of 2 series of measurements (whose values span 0.8 eV). This design may miss by another amount.", "quench_ps": 13.8, "partly_crystallised": false, "strongest_bragg_peak_of_the_cations": 0.229, "barriers_ev": {"electrons": 2.607, "holes": 1.289}, "r2scan_gap_at_one_k_point_ev": 2.109, "largest_force_left_ev_angstrom": 0.177, "structure_from_learned_potential": {"lattice_angstrom": [[9.567, 5.524, 0.0], [-9.567, 5.524, 0.0], [0.0, 0.0, 45.543]], "sites_fractional": [["Ga", 0.0105, 0.5116, 0.6167], ["Ga", 0.1719, 0.8339, 0.6136], ["Ga", 0.005, 0.9991, 0.6135], ["Ga", 0.1677, 0.3361, 0.6132], ["Ga", 0.3385, 0.6714, 0.6148], ["Ga", 0.3385, 0.1715, 0.6152], ["Ga", 0.5056, 0.5058, 0.6145], ["Ga", 0.6741, 0.841, 0.6176], ["Ga", 0.5067, 0.0161, 0.618], ["Ga", 0.6754, 0.3406, 0.6182], ["Ga", 0.8313, 0.6679, 0.6161], ["Ga", 0.8383, 0.1711, 0.6164], ["N", 0.1752, 0.6717, 0.6003], ["N", 0.3383, 0.0049, 0.6014], ["N", 0.1704, 0.1689, 0.6016], ["N", 0.3368, 0.5033, 0.6012], ["N", 0.5068, 0.844, 0.6046], ["N", 0.506, 0.3375, 0.6025], ["N", 0.6682, 0.6739, 0.6012], ["N", 0.8397, 0.0044, 0.6018], ["N", 0.6746, 0.1752, 0.6022], ["N", 0.8388, 0.5054, 0.6029], ["N", 0.0018, 0.8303, 0.6011], ["N", 0.0023, 0.34, 0.6019], ["Ga", 0.1672, 0.6666, 0.5582], ["Ga", 0.3347, 0.0006, 0.5588], ["Ga", 0.1674, 0.1667, 0.5584], ["Ga", 0.3341, 0.5007, 0.5585], ["Ga", 0.5016, 0.8356, 0.56], ["Ga", 0.5014, 0.3338, 0.5593], ["Ga", 0.6672, 0.6682, 0.5588], ["Ga", 0.8336, 0.0004, 0.559], ["Ga", 0.6677, 0.1681, 0.5595], ["Ga", 0.8338, 0.5003, 0.5597], ["Ga", 0.9997, 0.832, 0.5585], ["Ga", 0.9993, 0.3342, 0.559], ["N", 0.0, 0.5, 0.545], ["N", 0.1667, 0.8333, 0.545], ["N", 0.0, 0.0, 0.545], ["N", 0.1667, 0.3333, 0.545], ["N", 0.3333, 0.6667, 0.545], ["N", 0.3333, 0.1667, 0.545], ["N", 0.5, 0.5, 0.545], ["N", 0.6667, 0.8333, 0.545], ["N", 0.5, 0.0, 0.545], ["N", 0.6667, 0.3333, 0.545], ["N", 0.8333, 0.6667, 0.545], ["N", 0.8333, 0.1667, 0.545], ["Ga", 0.0, 0.5, 0.502], ["Ga", 0.1667, 0.8333, 0.502], ["Ga", 0.0, 0.0, 0.502], ["Ga", 0.1667, 0.3333, 0.502], ["Ga", 0.3333, 0.6667, 0.502], ["Ga", 0.3333, 0.1667, 0.502], ["Ga", 0.5, 0.5, 0.502], ["Ga", 0.6667, 0.8333, 0.502], ["Ga", 0.5, 0.0, 0.502], ["Ga", 0.6667, 0.3333, 0.502], ["Ga", 0.8333, 0.6667, 0.502], ["Ga", 0.8333, 0.1667, 0.502], ["N", 0.1667, 0.6667, 0.488], ["N", 0.3333, 1.0, 0.488], ["N", 0.1667, 0.1667, 0.488], ["N", 0.3333, 0.5, 0.488], ["N", 0.5, 0.8333, 0.488], ["N", 0.5, 0.3333, 0.488], ["N", 0.6667, 0.6667, 0.488], ["N", 0.8333, 1.0, 0.488], ["N", 0.6667, 0.1667, 0.488], ["N", 0.8333, 0.5, 0.488], ["N", 0.0, 0.8333, 0.488], ["N", 1.0, 0.3333, 0.488], ["Ga", 0.1667, 0.6667, 0.445], ["Ga", 0.3333, 1.0, 0.445], ["Ga", 0.1667, 0.1667, 0.445], ["Ga", 0.3333, 0.5, 0.445], ["Ga", 0.5, 0.8333, 0.445], ["Ga", 0.5, 0.3333, 0.445], ["Ga", 0.6667, 0.6667, 0.445], ["Ga", 0.8333, 1.0, 0.445], ["Ga", 0.6667, 0.1667, 0.445], ["Ga", 0.8333, 0.5, 0.445], ["Ga", 0.0, 0.8333, 0.445], ["Ga", 1.0, 0.3333, 0.445], ["N", 0.0, 0.5, 0.4309], ["N", 0.1667, 0.8333, 0.4309], ["N", 0.0, 0.0, 0.4309], ["N", 0.1667, 0.3333, 0.4309], ["N", 0.3333, 0.6667, 0.4309], ["N", 0.3333, 0.1667, 0.4309], ["N", 0.5, 0.5, 0.4309], ["N", 0.6667, 0.8333, 0.4309], ["N", 0.5, 0.0, 0.4309], ["N", 0.6667, 0.3333, 0.4309], ["N", 0.8333, 0.6667, 0.4309], ["N", 0.8333, 0.1667, 0.4309], ["Ga", 0.0, 0.5, 0.388], ["Ga", 0.1667, 0.8333, 0.388], ["Ga", 0.0, 0.0, 0.388], ["Ga", 0.1667, 0.3333, 0.388], ["Ga", 0.3333, 0.6667, 0.388], ["Ga", 0.3333, 0.1667, 0.388], ["Ga", 0.5, 0.5, 0.388], ["Ga", 0.6667, 0.8333, 0.388], ["Ga", 0.5, 0.0, 0.388], ["Ga", 0.6667, 0.3333, 0.388], ["Ga", 0.8333, 0.6667, 0.388], ["Ga", 0.8333, 0.1667, 0.388], ["N", 0.1667, 0.6667, 0.3739], ["N", 0.3333, 1.0, 0.3739], ["N", 0.1667, 0.1667, 0.3739], ["N", 0.3333, 0.5, 0.3739], ["N", 0.5, 0.8333, 0.3739], ["N", 0.5, 0.3333, 0.3739], ["N", 0.6667, 0.6667, 0.3739], ["N", 0.8333, 1.0, 0.3739], ["N", 0.6667, 0.1667, 0.3739], ["N", 0.8333, 0.5, 0.3739], ["N", 0.0, 0.8333, 0.3739], ["N", 1.0, 0.3333, 0.3739], ["H", 0.3333, 1.0, 0.3515], ["H", 0.1667, 0.1667, 0.3515], ["H", 0.3333, 0.5, 0.3515], ["H", 0.5, 0.8333, 0.3515], ["H", 0.6667, 0.6667, 0.3515], ["H", 0.6667, 0.1667, 0.3515], ["H", 0.8333, 0.5, 0.3515], ["H", 0.0, 0.8333, 0.3515], ["H", 1.0, 0.3333, 0.3515], ["Ga", 0.001, 0.4934, 0.9995], ["Ga", 0.1559, 0.8286, 0.9983], ["Ga", 0.0069, 0.0041, 0.0003], ["Ga", 0.1724, 0.3304, 0.0024], ["Ga", 0.3355, 0.6612, 0.0015], ["Ga", 0.3348, 0.1568, 0.0003], ["Ga", 0.5035, 0.4976, 0.0023], ["Ga", 0.6709, 0.8302, 0.0014], ["Ga", 0.4992, 0.991, 0.0023], ["Ga", 0.6628, 0.3266, 0.9975], ["Ga", 0.8298, 0.6602, 0.0019], ["Ga", 0.8392, 0.167, 0.9985], ["N", 0.1664, 0.6656, 0.0122], ["N", 0.3288, 0.9889, 0.0139], ["N", 0.1736, 0.165, 0.0155], ["N", 0.3366, 0.4978, 0.0159], ["N", 0.5034, 0.8279, 0.0152], ["N", 0.4989, 0.3264, 0.0138], ["N", 0.6684, 0.6646, 0.0156], ["N", 0.8367, 0.9997, 0.0133], ["N", 0.6671, 0.1625, 0.0127], ["N", 0.8321, 0.4921, 0.0132], ["N", 0.9951, 0.8309, 0.0146], ["N", 0.0055, 0.3327, 0.0145], ["Ga", 0.1665, 0.667, 0.0564], ["Ga", 0.3321, 0.9983, 0.0571], ["Ga", 0.1678, 0.1665, 0.0577], ["Ga", 0.3338, 0.4997, 0.058], ["Ga", 0.5006, 0.8325, 0.0577], ["Ga", 0.5, 0.332, 0.0569], ["Ga", 0.6671, 0.6668, 0.058], ["Ga", 0.8342, 0.0006, 0.0567], ["Ga", 0.6675, 0.1671, 0.0563], ["Ga", 0.8329, 0.4982, 0.0566], ["Ga", 0.9997, 0.8335, 0.0573], ["Ga", 0.0006, 0.3334, 0.0572], ["N", 0.0, 0.5, 0.0711], ["N", 0.1667, 0.8333, 0.0711], ["N", 0.0, 0.0, 0.0711], ["N", 0.1667, 0.3333, 0.0711], ["N", 0.3333, 0.6667, 0.0711], ["N", 0.3333, 0.1667, 0.0711], ["N", 0.5, 0.5, 0.0711], ["N", 0.6667, 0.8333, 0.0711], ["N", 0.5, 0.0, 0.0711], ["N", 0.6667, 0.3333, 0.0711], ["N", 0.8333, 0.6667, 0.0711], ["N", 0.8333, 0.1667, 0.0711], ["Ga", 0.0, 0.5, 0.1141], ["Ga", 0.1667, 0.8333, 0.1141], ["Ga", 0.0, 0.0, 0.1141], ["Ga", 0.1667, 0.3333, 0.1141], ["Ga", 0.3333, 0.6667, 0.1141], ["Ga", 0.3333, 0.1667, 0.1141], ["Ga", 0.5, 0.5, 0.1141], ["Ga", 0.6667, 0.8333, 0.1141], ["Ga", 0.5, 0.0, 0.1141], ["Ga", 0.6667, 0.3333, 0.1141], ["Ga", 0.8333, 0.6667, 0.1141], ["Ga", 0.8333, 0.1667, 0.1141], ["N", 0.1667, 0.6667, 0.1281], ["N", 0.3333, 1.0, 0.1281], ["N", 0.1667, 0.1667, 0.1281], ["N", 0.3333, 0.5, 0.1281], ["N", 0.5, 0.8333, 0.1281], ["N", 0.5, 0.3333, 0.1281], ["N", 0.6667, 0.6667, 0.1281], ["N", 0.8333, 1.0, 0.1281], ["N", 0.6667, 0.1667, 0.1281], ["N", 0.8333, 0.5, 0.1281], ["N", 0.0, 0.8333, 0.1281], ["N", 1.0, 0.3333, 0.1281], ["Ga", 0.1667, 0.6667, 0.1711], ["Ga", 0.3333, 1.0, 0.1711], ["Ga", 0.1667, 0.1667, 0.1711], ["Ga", 0.3333, 0.5, 0.1711], ["Ga", 0.5, 0.8333, 0.1711], ["Ga", 0.5, 0.3333, 0.1711], ["Ga", 0.6667, 0.6667, 0.1711], ["Ga", 0.8333, 1.0, 0.1711], ["Ga", 0.6667, 0.1667, 0.1711], ["Ga", 0.8333, 0.5, 0.1711], ["Ga", 0.0, 0.8333, 0.1711], ["Ga", 1.0, 0.3333, 0.1711], ["N", 0.0, 0.5, 0.1851], ["N", 0.1667, 0.8333, 0.1851], ["N", 0.0, 0.0, 0.1851], ["N", 0.1667, 0.3333, 0.1851], ["N", 0.3333, 0.6667, 0.1851], ["N", 0.3333, 0.1667, 0.1851], ["N", 0.5, 0.5, 0.1851], ["N", 0.6667, 0.8333, 0.1851], ["N", 0.5, 0.0, 0.1851], ["N", 0.6667, 0.3333, 0.1851], ["N", 0.8333, 0.6667, 0.1851], ["N", 0.8333, 0.1667, 0.1851], ["Ga", 0.0, 0.5, 0.2281], ["Ga", 0.1667, 0.8333, 0.2281], ["Ga", 0.0, 0.0, 0.2281], ["Ga", 0.1667, 0.3333, 0.2281], ["Ga", 0.3333, 0.6667, 0.2281], ["Ga", 0.3333, 0.1667, 0.2281], ["Ga", 0.5, 0.5, 0.2281], ["Ga", 0.6667, 0.8333, 0.2281], ["Ga", 0.5, 0.0, 0.2281], ["Ga", 0.6667, 0.3333, 0.2281], ["Ga", 0.8333, 0.6667, 0.2281], ["Ga", 0.8333, 0.1667, 0.2281], ["N", 0.1667, 0.6667, 0.2422], ["N", 0.3333, 1.0, 0.2422], ["N", 0.1667, 0.1667, 0.2422], ["N", 0.3333, 0.5, 0.2422], ["N", 0.5, 0.8333, 0.2422], ["N", 0.5, 0.3333, 0.2422], ["N", 0.6667, 0.6667, 0.2422], ["N", 0.8333, 1.0, 0.2422], ["N", 0.6667, 0.1667, 0.2422], ["N", 0.8333, 0.5, 0.2422], ["N", 0.0, 0.8333, 0.2422], ["N", 1.0, 0.3333, 0.2422], ["H", 0.3333, 1.0, 0.2646], ["H", 0.1667, 0.1667, 0.2646], ["H", 0.3333, 0.5, 0.2646], ["H", 0.5, 0.8333, 0.2646], ["H", 0.6667, 0.6667, 0.2646], ["H", 0.6667, 0.1667, 0.2646], ["H", 0.8333, 0.5, 0.2646], ["H", 0.0, 0.8333, 0.2646], ["H", 1.0, 0.3333, 0.2646], ["Al", 0.1874, 0.7675, 0.8874], ["O", 0.078, 0.1491, 0.6987], ["O", 0.1706, 0.6066, 0.8767], ["O", 0.827, 0.3111, 0.913], ["Al", 0.3095, 0.707, 0.8408], ["Al", 0.2288, 0.201, 0.9426], ["Al", 0.9636, 0.6386, 0.9453], ["O", 0.2724, 0.2366, 0.7374], ["O", 0.8418, 0.467, 0.8566], ["Al", 0.0102, 0.2306, 0.6752], ["O", 0.1851, 0.9655, 0.7066], ["O", 0.784, 0.9611, 0.8187], ["O", 0.6721, 0.3603, 0.6589], ["O", 0.0551, 0.0232, 0.7602], ["O", 0.2449, 0.5415, 0.8133], ["Y", 0.8636, 0.7312, 0.87], ["O", 0.3016, 0.3552, 0.7924], ["Al", 0.0808, 0.2023, 0.8864], ["Al", 0.1818, 0.9888, 0.6685], ["Al", 0.9615, 0.0335, 0.8272], ["O", 0.0083, 0.355, 0.8165], ["O", 0.3902, 0.0316, 0.8043], ["O", 0.467, 0.1319, 0.7124], ["O", 0.5234, 0.5194, 0.9622], ["O", 0.9428, 0.6144, 0.9079], ["O", 0.093, 0.8411, 0.8725], ["O", 0.3807, 0.3383, 0.9261], ["O", 0.3202, 0.1094, 0.9586], ["O", 0.0157, 0.341, 0.7033], ["Al", 0.6536, 0.2497, 0.9245], ["O", 0.7666, 0.6187, 0.8296], ["O", 0.4907, 0.5137, 0.6549], ["O", 0.7117, 0.8747, 0.6584], ["O", 0.681, 0.2358, 0.8171], ["Al", 0.7458, 0.9651, 0.8569], ["O", 0.3212, 0.6453, 0.6559], ["O", 0.3787, 0.8501, 0.6962], ["O", 0.562, 0.9675, 0.7586], ["O", 0.4031, 0.6351, 0.8597], ["O", 0.1355, 0.1031, 0.9102], ["Al", 0.1606, 0.2008, 0.7718], ["O", 0.1919, 0.3411, 0.8606], ["O", 0.783, 0.5748, 0.7065], ["O", 0.369, 0.5566, 0.9102], ["O", 0.7872, 0.0898, 0.7202], ["Al", 0.4242, 0.9191, 0.7816], ["O", 0.0838, 0.294, 0.7527], ["O", 0.5136, 0.0893, 0.9132], ["O", 0.0852, 0.3369, 0.9099], ["O", 0.6949, 0.7971, 0.87], ["Al", 0.4586, 0.5786, 0.7292], ["O", 0.0606, 0.0499, 0.9618], ["O", 0.8998, 0.8626, 0.7076], ["O", 0.7328, 0.8361, 0.7538], ["Al", 0.7379, 0.7299, 0.9393], ["O", 0.4675, 0.9417, 0.9624], ["O", 0.3141, 0.4727, 0.7052], ["O", 0.5178, 0.8303, 0.9088], ["O", 0.7893, 0.6731, 0.6556], ["O", 0.6521, 0.0401, 0.8672], ["Al", 0.338, 0.9565, 0.719], ["O", 0.171, 0.3418, 0.6543], ["Y", 0.7682, 0.7598, 0.7973], ["Al", 0.8997, 0.5373, 0.7618], ["O", 0.8705, 0.1985, 0.9601], ["Al", 0.3601, 0.4872, 0.9447], ["Al", 0.8475, 0.8418, 0.6707], ["Al", 0.1764, 0.3524, 0.8207], ["O", 0.661, 0.8175, 0.9595], ["Al", 0.5057, 0.2152, 0.676], ["O", 0.097, 0.1695, 0.8103], ["O", 0.5014, 0.2663, 0.768], ["O", 0.0451, 0.5616, 0.6554], ["Al", 0.3288, 0.4939, 0.667], ["Al", 0.7288, 0.9968, 0.7552], ["O", 0.4167, 0.7928, 0.8066], ["Al", 0.7731, 0.7136, 0.7295], ["Al", 0.9137, 0.2615, 0.738], ["O", 0.6102, 0.6614, 0.7065], ["O", 0.5376, 0.6076, 0.7971], ["O", 0.8885, 0.8355, 0.919], ["Y", 0.6237, 0.9822, 0.6869], ["O", 0.1284, 0.6423, 0.709], ["O", 0.8302, 0.1678, 0.7727], ["O", 0.6537, 0.3895, 0.9048], ["Al", 0.9647, 0.335, 0.9363], ["Al", 0.4842, 0.4263, 0.7873], ["O", 0.6271, 0.614, 0.9119], ["O", 0.6244, 0.3145, 0.9577], ["Al", 0.4993, 0.8091, 0.9467], ["Al", 0.8379, 0.2734, 0.8018], ["Al", 0.7374, 0.4461, 0.8265], ["O", 0.0849, 0.5926, 0.7682], ["O", 0.1924, 0.8434, 0.6545], ["Al", 0.5631, 0.4378, 0.9302], ["O", 0.9766, 0.8847, 0.8261], ["Al", 0.0715, 0.5373, 0.8062], ["Al", 0.1764, 0.3112, 0.72], ["O", 0.0169, 0.9657, 0.6542], ["O", 0.0829, 0.8108, 0.9586], ["Al", 0.5248, 0.2071, 0.8016], ["O", 0.5055, 0.4731, 0.7487], ["O", 0.9959, 0.4997, 0.9577], ["O", 0.3662, 0.6479, 0.9618], ["O", 0.3479, 0.8664, 0.8633], ["Al", 0.5011, 0.958, 0.8864], ["O", 0.539, 0.0768, 0.6573], ["O", 0.3323, 0.1463, 0.6563], ["O", 0.5518, 0.3681, 0.8176], ["Al", 0.0596, 0.0072, 0.7227], ["Al", 0.2209, 0.6785, 0.7425], ["Al", 0.4003, 0.6373, 0.7912], ["O", 0.5107, 0.3612, 0.6966], ["Al", 0.2423, 0.4985, 0.8825], ["Al", 0.2182, 0.7122, 0.675], ["O", 0.8701, 0.4635, 0.7978], ["Al", 0.5296, 0.6864, 0.8886], ["O", 0.3613, 0.638, 0.7521], ["O", 0.8539, 0.1686, 0.6566], ["Y", 0.9016, 0.4757, 0.6924], ["Al", 0.4555, 0.2935, 0.7327], ["Al", 0.831, 0.4489, 0.8927], ["O", 0.8608, 0.3941, 0.7385], ["Y", 0.1827, 0.9039, 0.829], ["Al", 0.0523, 0.9394, 0.9329], ["O", 0.8092, 0.6379, 0.9606], ["O", 0.214, 0.3399, 0.9626], ["O", 0.84, 0.6593, 0.7609], ["O", 0.2912, 0.8596, 0.7529], ["O", 0.1479, 0.7008, 0.8243], ["O", 0.2613, 0.8633, 0.919], ["Al", 0.3762, 0.003, 0.9393], ["O", 0.9399, 0.0755, 0.8646], ["Al", 0.6359, 0.5321, 0.6817]]}, "structure_after_r2scan": {"lattice_angstrom": [[9.567, 5.524, 0.0], [-9.567, 5.524, 0.0], [0.0, 0.0, 45.543]], "sites_fractional": [["Ga", 0.0058, 0.5122, 0.6172], ["Ga", 0.1677, 0.8348, 0.6139], ["Ga", 0.0007, 0.9998, 0.6136], ["Ga", 0.163, 0.3366, 0.6137], ["Ga", 0.334, 0.6729, 0.6152], ["Ga", 0.3346, 0.1717, 0.6155], ["Ga", 0.5008, 0.5065, 0.6155], ["Ga", 0.6697, 0.8404, 0.6173], ["Ga", 0.5022, 0.0165, 0.6182], ["Ga", 0.6708, 0.3392, 0.619], ["Ga", 0.8278, 0.6684, 0.6166], ["Ga", 0.8334, 0.17, 0.6158], ["N", 0.1711, 0.6724, 0.6005], ["N", 0.3343, 0.0055, 0.6014], ["N", 0.1669, 0.1701, 0.6018], ["N", 0.3327, 0.5043, 0.6016], ["N", 0.5027, 0.8441, 0.6045], ["N", 0.5023, 0.3386, 0.6031], ["N", 0.664, 0.6727, 0.6014], ["N", 0.8359, 0.0037, 0.6014], ["N", 0.6697, 0.1748, 0.6021], ["N", 0.8339, 0.5048, 0.6032], ["N", 0.9982, 0.8311, 0.6012], ["N", 0.9984, 0.3406, 0.6019], ["Ga", 0.1668, 0.6668, 0.5584], ["Ga", 0.3343, 0.0007, 0.559], ["Ga", 0.1671, 0.167, 0.5587], ["Ga", 0.3337, 0.5009, 0.5588], ["Ga", 0.501, 0.8357, 0.5602], ["Ga", 0.5012, 0.3342, 0.5597], ["Ga", 0.6666, 0.6679, 0.559], ["Ga", 0.8332, 0.0003, 0.5589], ["Ga", 0.667, 0.1682, 0.5596], ["Ga", 0.8331, 0.5002, 0.56], ["Ga", 0.9992, 0.8319, 0.5587], ["Ga", 0.999, 0.3345, 0.5592], ["N", 0.0, 0.5, 0.545], ["N", 0.1667, 0.8333, 0.545], ["N", 0.0, 0.0, 0.545], ["N", 0.1667, 0.3333, 0.545], ["N", 0.3333, 0.6667, 0.545], ["N", 0.3333, 0.1667, 0.545], ["N", 0.5, 0.5, 0.545], ["N", 0.6667, 0.8333, 0.545], ["N", 0.5, 0.0, 0.545], ["N", 0.6667, 0.3333, 0.545], ["N", 0.8333, 0.6667, 0.545], ["N", 0.8333, 0.1667, 0.545], ["Ga", 0.0, 0.5, 0.502], ["Ga", 0.1667, 0.8333, 0.502], ["Ga", 0.0, 0.0, 0.502], ["Ga", 0.1667, 0.3333, 0.502], ["Ga", 0.3333, 0.6667, 0.502], ["Ga", 0.3333, 0.1667, 0.502], ["Ga", 0.5, 0.5, 0.502], ["Ga", 0.6667, 0.8333, 0.502], ["Ga", 0.5, 0.0, 0.502], ["Ga", 0.6667, 0.3333, 0.502], ["Ga", 0.8333, 0.6667, 0.502], ["Ga", 0.8333, 0.1667, 0.502], ["N", 0.1667, 0.6667, 0.488], ["N", 0.3333, 1.0, 0.488], ["N", 0.1667, 0.1667, 0.488], ["N", 0.3333, 0.5, 0.488], ["N", 0.5, 0.8333, 0.488], ["N", 0.5, 0.3333, 0.488], ["N", 0.6667, 0.6667, 0.488], ["N", 0.8333, 1.0, 0.488], ["N", 0.6667, 0.1667, 0.488], ["N", 0.8333, 0.5, 0.488], ["N", 0.0, 0.8333, 0.488], ["N", 1.0, 0.3333, 0.488], ["Ga", 0.1667, 0.6667, 0.445], ["Ga", 0.3333, 1.0, 0.445], ["Ga", 0.1667, 0.1667, 0.445], ["Ga", 0.3333, 0.5, 0.445], ["Ga", 0.5, 0.8333, 0.445], ["Ga", 0.5, 0.3333, 0.445], ["Ga", 0.6667, 0.6667, 0.445], ["Ga", 0.8333, 1.0, 0.445], ["Ga", 0.6667, 0.1667, 0.445], ["Ga", 0.8333, 0.5, 0.445], ["Ga", 0.0, 0.8333, 0.445], ["Ga", 1.0, 0.3333, 0.445], ["N", 0.0, 0.5, 0.4309], ["N", 0.1667, 0.8333, 0.4309], ["N", 0.0, 0.0, 0.4309], ["N", 0.1667, 0.3333, 0.4309], ["N", 0.3333, 0.6667, 0.4309], ["N", 0.3333, 0.1667, 0.4309], ["N", 0.5, 0.5, 0.4309], ["N", 0.6667, 0.8333, 0.4309], ["N", 0.5, 0.0, 0.4309], ["N", 0.6667, 0.3333, 0.4309], ["N", 0.8333, 0.6667, 0.4309], ["N", 0.8333, 0.1667, 0.4309], ["Ga", 0.0, 0.5, 0.388], ["Ga", 0.1667, 0.8333, 0.388], ["Ga", 0.0, 0.0, 0.388], ["Ga", 0.1667, 0.3333, 0.388], ["Ga", 0.3333, 0.6667, 0.388], ["Ga", 0.3333, 0.1667, 0.388], ["Ga", 0.5, 0.5, 0.388], ["Ga", 0.6667, 0.8333, 0.388], ["Ga", 0.5, 0.0, 0.388], ["Ga", 0.6667, 0.3333, 0.388], ["Ga", 0.8333, 0.6667, 0.388], ["Ga", 0.8333, 0.1667, 0.388], ["N", 0.1667, 0.6667, 0.3739], ["N", 0.3333, 1.0, 0.3739], ["N", 0.1667, 0.1667, 0.3739], ["N", 0.3333, 0.5, 0.3739], ["N", 0.5, 0.8333, 0.3739], ["N", 0.5, 0.3333, 0.3739], ["N", 0.6667, 0.6667, 0.3739], ["N", 0.8333, 1.0, 0.3739], ["N", 0.6667, 0.1667, 0.3739], ["N", 0.8333, 0.5, 0.3739], ["N", 0.0, 0.8333, 0.3739], ["N", 1.0, 0.3333, 0.3739], ["H", 0.3333, 1.0, 0.3515], ["H", 0.1667, 0.1667, 0.3515], ["H", 0.3333, 0.5, 0.3515], ["H", 0.5, 0.8333, 0.3515], ["H", 0.6667, 0.6667, 0.3515], ["H", 0.6667, 0.1667, 0.3515], ["H", 0.8333, 0.5, 0.3515], ["H", 0.0, 0.8333, 0.3515], ["H", 1.0, 0.3333, 0.3515], ["Ga", 0.9984, 0.4926, 0.0006], ["Ga", 0.1595, 0.8239, 0.0001], ["Ga", 0.0062, 0.997, 0.9953], ["Ga", 0.1674, 0.3271, 0.002], ["Ga", 0.3319, 0.6584, 0.002], ["Ga", 0.334, 0.1574, 0.9992], ["Ga", 0.5011, 0.4951, 0.0002], ["Ga", 0.6665, 0.8292, 0.0007], ["Ga", 0.4997, 0.9932, 0.0023], ["Ga", 0.6635, 0.3218, 0.9998], ["Ga", 0.8288, 0.6627, 0.0013], ["Ga", 0.8371, 0.1644, 0.9978], ["N", 0.1652, 0.6599, 0.0143], ["N", 0.3298, 0.9914, 0.0142], ["N", 0.1676, 0.159, 0.0134], ["N", 0.3348, 0.4936, 0.0152], ["N", 0.5003, 0.8264, 0.0152], ["N", 0.4977, 0.3269, 0.0136], ["N", 0.6643, 0.6623, 0.0146], ["N", 0.8379, 0.9963, 0.0116], ["N", 0.6691, 0.1581, 0.0146], ["N", 0.8304, 0.4943, 0.0135], ["N", 0.9958, 0.8308, 0.014], ["N", 0.0021, 0.3303, 0.0145], ["Ga", 0.1664, 0.666, 0.0571], ["Ga", 0.3325, 0.9991, 0.057], ["Ga", 0.1664, 0.1646, 0.0564], ["Ga", 0.3337, 0.4991, 0.0575], ["Ga", 0.5004, 0.8326, 0.0576], ["Ga", 0.4993, 0.3323, 0.0566], ["Ga", 0.6662, 0.6662, 0.0573], ["Ga", 0.8352, 0.0003, 0.0556], ["Ga", 0.6678, 0.1658, 0.057], ["Ga", 0.8327, 0.4991, 0.0567], ["Ga", 0.9994, 0.8343, 0.0566], ["Ga", 0.0, 0.3329, 0.0571], ["N", 0.0, 0.5, 0.0711], ["N", 0.1667, 0.8333, 0.0711], ["N", 0.0, 0.0, 0.0711], ["N", 0.1667, 0.3333, 0.0711], ["N", 0.3333, 0.6667, 0.0711], ["N", 0.3333, 0.1667, 0.0711], ["N", 0.5, 0.5, 0.0711], ["N", 0.6667, 0.8333, 0.0711], ["N", 0.5, 0.0, 0.0711], ["N", 0.6667, 0.3333, 0.0711], ["N", 0.8333, 0.6667, 0.0711], ["N", 0.8333, 0.1667, 0.0711], ["Ga", 0.0, 0.5, 0.1141], ["Ga", 0.1667, 0.8333, 0.1141], ["Ga", 0.0, 0.0, 0.1141], ["Ga", 0.1667, 0.3333, 0.1141], ["Ga", 0.3333, 0.6667, 0.1141], ["Ga", 0.3333, 0.1667, 0.1141], ["Ga", 0.5, 0.5, 0.1141], ["Ga", 0.6667, 0.8333, 0.1141], ["Ga", 0.5, 0.0, 0.1141], ["Ga", 0.6667, 0.3333, 0.1141], ["Ga", 0.8333, 0.6667, 0.1141], ["Ga", 0.8333, 0.1667, 0.1141], ["N", 0.1667, 0.6667, 0.1281], ["N", 0.3333, 1.0, 0.1281], ["N", 0.1667, 0.1667, 0.1281], ["N", 0.3333, 0.5, 0.1281], ["N", 0.5, 0.8333, 0.1281], ["N", 0.5, 0.3333, 0.1281], ["N", 0.6667, 0.6667, 0.1281], ["N", 0.8333, 1.0, 0.1281], ["N", 0.6667, 0.1667, 0.1281], ["N", 0.8333, 0.5, 0.1281], ["N", 0.0, 0.8333, 0.1281], ["N", 1.0, 0.3333, 0.1281], ["Ga", 0.1667, 0.6667, 0.1711], ["Ga", 0.3333, 1.0, 0.1711], ["Ga", 0.1667, 0.1667, 0.1711], ["Ga", 0.3333, 0.5, 0.1711], ["Ga", 0.5, 0.8333, 0.1711], ["Ga", 0.5, 0.3333, 0.1711], ["Ga", 0.6667, 0.6667, 0.1711], ["Ga", 0.8333, 1.0, 0.1711], ["Ga", 0.6667, 0.1667, 0.1711], ["Ga", 0.8333, 0.5, 0.1711], ["Ga", 0.0, 0.8333, 0.1711], ["Ga", 1.0, 0.3333, 0.1711], ["N", 0.0, 0.5, 0.1851], ["N", 0.1667, 0.8333, 0.1851], ["N", 0.0, 0.0, 0.1851], ["N", 0.1667, 0.3333, 0.1851], ["N", 0.3333, 0.6667, 0.1851], ["N", 0.3333, 0.1667, 0.1851], ["N", 0.5, 0.5, 0.1851], ["N", 0.6667, 0.8333, 0.1851], ["N", 0.5, 0.0, 0.1851], ["N", 0.6667, 0.3333, 0.1851], ["N", 0.8333, 0.6667, 0.1851], ["N", 0.8333, 0.1667, 0.1851], ["Ga", 0.0, 0.5, 0.2281], ["Ga", 0.1667, 0.8333, 0.2281], ["Ga", 0.0, 0.0, 0.2281], ["Ga", 0.1667, 0.3333, 0.2281], ["Ga", 0.3333, 0.6667, 0.2281], ["Ga", 0.3333, 0.1667, 0.2281], ["Ga", 0.5, 0.5, 0.2281], ["Ga", 0.6667, 0.8333, 0.2281], ["Ga", 0.5, 0.0, 0.2281], ["Ga", 0.6667, 0.3333, 0.2281], ["Ga", 0.8333, 0.6667, 0.2281], ["Ga", 0.8333, 0.1667, 0.2281], ["N", 0.1667, 0.6667, 0.2422], ["N", 0.3333, 1.0, 0.2422], ["N", 0.1667, 0.1667, 0.2422], ["N", 0.3333, 0.5, 0.2422], ["N", 0.5, 0.8333, 0.2422], ["N", 0.5, 0.3333, 0.2422], ["N", 0.6667, 0.6667, 0.2422], ["N", 0.8333, 1.0, 0.2422], ["N", 0.6667, 0.1667, 0.2422], ["N", 0.8333, 0.5, 0.2422], ["N", 0.0, 0.8333, 0.2422], ["N", 1.0, 0.3333, 0.2422], ["H", 0.3333, 1.0, 0.2646], ["H", 0.1667, 0.1667, 0.2646], ["H", 0.3333, 0.5, 0.2646], ["H", 0.5, 0.8333, 0.2646], ["H", 0.6667, 0.6667, 0.2646], ["H", 0.6667, 0.1667, 0.2646], ["H", 0.8333, 0.5, 0.2646], ["H", 0.0, 0.8333, 0.2646], ["H", 1.0, 0.3333, 0.2646], ["Al", 0.1442, 0.7578, 0.8922], ["O", 0.0591, 0.1581, 0.699], ["O", 0.1399, 0.6099, 0.8752], ["O", 0.8116, 0.3114, 0.9122], ["Al", 0.2684, 0.7117, 0.842], ["Al", 0.2095, 0.1923, 0.9404], ["Al", 0.9684, 0.6432, 0.948], ["O", 0.2476, 0.2394, 0.738], ["O", 0.798, 0.4946, 0.8604], ["Al", 0.9949, 0.2404, 0.6752], ["O", 0.1685, 0.9714, 0.7068], ["O", 0.7565, 0.9736, 0.8182], ["O", 0.6636, 0.3551, 0.6597], ["O", 0.03, 0.0282, 0.7605], ["O", 0.2084, 0.5509, 0.8131], ["Y", 0.8198, 0.7282, 0.8681], ["O", 0.2691, 0.3605, 0.7931], ["Al", 0.048, 0.2245, 0.8847], ["Al", 0.1743, 0.993, 0.6687], ["Al", 0.9304, 0.0449, 0.8295], ["O", 0.9734, 0.3673, 0.8173], ["O", 0.3551, 0.0423, 0.8063], ["O", 0.4479, 0.1379, 0.7131], ["O", 0.5086, 0.513, 0.9591], ["O", 0.9554, 0.6229, 0.9099], ["O", 0.069, 0.8707, 0.8856], ["O", 0.3549, 0.3345, 0.9222], ["O", 0.3138, 0.1164, 0.9579], ["O", 0.9886, 0.3476, 0.7025], ["Al", 0.6388, 0.2453, 0.9264], ["O", 0.7373, 0.6286, 0.8263], ["O", 0.4798, 0.521, 0.6558], ["O", 0.7023, 0.8711, 0.6578], ["O", 0.6536, 0.2519, 0.819], ["Al", 0.703, 0.9706, 0.8558], ["O", 0.3133, 0.653, 0.6565], ["O", 0.3642, 0.8543, 0.6977], ["O", 0.5359, 0.9833, 0.763], ["O", 0.3726, 0.6466, 0.8594], ["O", 0.1106, 0.1297, 0.9051], ["Al", 0.1297, 0.2044, 0.7725], ["O", 0.1625, 0.3544, 0.859], ["O", 0.7621, 0.5903, 0.7081], ["O", 0.3509, 0.5589, 0.9092], ["O", 0.7568, 0.099, 0.7206], ["Al", 0.391, 0.9298, 0.7837], ["O", 0.0573, 0.3001, 0.7524], ["O", 0.4922, 0.0943, 0.9139], ["O", 0.0716, 0.3606, 0.9094], ["O", 0.6631, 0.8, 0.8658], ["Al", 0.4324, 0.5877, 0.7311], ["O", 0.0504, 0.0234, 0.9545], ["O", 0.8824, 0.8745, 0.7079], ["O", 0.7054, 0.8513, 0.7534], ["Al", 0.7201, 0.7279, 0.9382], ["O", 0.4567, 0.938, 0.9632], ["O", 0.2932, 0.4788, 0.706], ["O", 0.5055, 0.833, 0.909], ["O", 0.7875, 0.6765, 0.656], ["O", 0.5876, 0.0201, 0.8651], ["Al", 0.3229, 0.9628, 0.7198], ["O", 0.1595, 0.3497, 0.6547], ["Y", 0.7356, 0.7744, 0.7972], ["Al", 0.8687, 0.5495, 0.7616], ["O", 0.8735, 0.1931, 0.9593], ["Al", 0.3352, 0.4825, 0.9436], ["Al", 0.8423, 0.8461, 0.6704], ["Al", 0.1403, 0.3617, 0.8198], ["O", 0.6418, 0.8093, 0.9593], ["Al", 0.4964, 0.2205, 0.6772], ["O", 0.0576, 0.1773, 0.8101], ["O", 0.4789, 0.2729, 0.7688], ["O", 0.0352, 0.5661, 0.6556], ["Al", 0.3164, 0.5, 0.6679], ["Al", 0.6996, 0.0116, 0.7561], ["O", 0.3768, 0.7997, 0.808], ["Al", 0.7519, 0.7318, 0.7304], ["Al", 0.8884, 0.2731, 0.7375], ["O", 0.5833, 0.671, 0.7079], ["O", 0.5051, 0.6188, 0.7967], ["O", 0.846, 0.8404, 0.914], ["Y", 0.6092, 0.9756, 0.6863], ["O", 0.1093, 0.652, 0.7091], ["O", 0.8041, 0.1841, 0.7724], ["O", 0.6493, 0.4002, 0.9114], ["Al", 0.9472, 0.3368, 0.9369], ["Al", 0.4526, 0.4361, 0.7882], ["O", 0.6094, 0.6196, 0.9081], ["O", 0.6213, 0.266, 0.9627], ["Al", 0.4814, 0.8047, 0.9465], ["Al", 0.8062, 0.2852, 0.8017], ["Al", 0.7054, 0.4553, 0.8269], ["O", 0.0538, 0.6052, 0.7686], ["O", 0.186, 0.8483, 0.6548], ["Al", 0.5315, 0.4471, 0.9235], ["O", 0.9537, 0.9001, 0.8329], ["Al", 0.0373, 0.5502, 0.8065], ["Al", 0.1555, 0.3174, 0.7208], ["O", 0.0109, 0.9689, 0.6542], ["O", 0.1121, 0.7902, 0.9615], ["Al", 0.4942, 0.2168, 0.8032], ["O", 0.4763, 0.4775, 0.7494], ["O", 0.9783, 0.4902, 0.9591], ["O", 0.3495, 0.6416, 0.9617], ["O", 0.2984, 0.8679, 0.8633], ["Al", 0.4492, 0.9451, 0.8893], ["O", 0.5267, 0.0734, 0.6575], ["O", 0.325, 0.1501, 0.6565], ["O", 0.5179, 0.3774, 0.8188], ["Al", 0.0454, 0.0179, 0.723], ["Al", 0.1928, 0.6868, 0.7435], ["Al", 0.367, 0.6484, 0.7924], ["O", 0.4973, 0.3676, 0.6974], ["Al", 0.2189, 0.5082, 0.8825], ["Al", 0.2066, 0.7166, 0.6758], ["O", 0.8375, 0.4739, 0.7979], ["Al", 0.5049, 0.695, 0.8869], ["O", 0.3315, 0.6453, 0.7531], ["O", 0.8422, 0.1631, 0.6556], ["Y", 0.8827, 0.4914, 0.692], ["Al", 0.4324, 0.2987, 0.7335], ["Al", 0.8207, 0.46, 0.8952], ["O", 0.8379, 0.4086, 0.7379], ["Y", 0.164, 0.9216, 0.835], ["Al", 0.0197, 0.9528, 0.9159], ["O", 0.816, 0.6581, 0.9594], ["O", 0.1992, 0.3303, 0.9618], ["O", 0.8119, 0.6741, 0.7618], ["O", 0.2666, 0.8681, 0.7535], ["O", 0.1049, 0.7115, 0.8258], ["O", 0.2806, 0.8585, 0.917], ["Al", 0.3611, 0.9983, 0.9413], ["O", 0.8986, 0.0948, 0.8652], ["Al", 0.6129, 0.543, 0.6849]]}, "definitions": "The barrier for holes is the channel's valence edge less the insulator's, and that for electrons is the insulator's conduction edge less the channel's. By our own rule, the glass's valence edge passes over one filled level for every 20 anions, which in oxides usually puts it 0.2 to 0.7 eV under the highest, and with nitrogen can put it further. Its conduction edge passes over up to as many empty levels that are spread over fewer than ten atoms.", "run_times": ["r²SCAN and HSE06 on the channel's crystal (4 atoms): 11 s on 16 vCPUs (Intel Xeon).", "melt, quench and vibrations of the glass with PET-MAD, 6 runs (120 atoms): 1,290 to 1,602 s each on 4 vCPUs (Intel Xeon).", "r²SCAN relaxation of the glass in the DFT code, 6 runs (120 atoms): 128 to 296 s each on 16 vCPUs (AMD EPYC, Intel Xeon).", "levels of the glass in the DFT code, once with HSE06 and twice with dielectric-dependent PBE0, 6 runs (120 atoms): 147 to 430 s each on 16 vCPUs (AMD EPYC, Intel Xeon).", "melt and quench of the insulator on the channel with PET-MAD, 10 runs (302 atoms): 955 to 2,778 s each on 16 vCPUs (AMD EPYC, Intel Xeon).", "r²SCAN relaxation of the stack in the DFT code, 10 runs (392 atoms): 277 to 527 s each on 16 vCPUs (AMD EPYC, Intel Xeon)."]}